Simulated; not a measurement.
{"formula": "SF6", "space_group": "C2/m", "property": "point defect", "of": {"defect": "interstitial H"}, "method": {"name": "r²SCAN+rVV10 supercell at one k-point, searched from several starting structures in PBEsol, corrected for its size, and set against HSE06's band edges", "program": "VASP 6.6.1, with our DFT code for the band edges and the permittivity, and pydefect 0.10.1 for the correction", "known_error": "This sort of defect wasn't checked systematically, but donors' levels deeper than 0.1 eV were 0.4 eV from measured ones on average, and anion vacancies' 0.6 eV; formation energies were 0.5 eV off for Schottky and Frenkel pairs, nearly all in halides, and a like calculation of neutral oxygen vacancies was 0.8 eV off."}, "notes": ["Only a few of its possible places were calculated, so a lower one may have been missed. Only the nearest neighbours are listed, so longer bonds may be left out.", "The remaining notes are on the crystal's structure and ground state.", "In a crystal of molecules, the gap in r²SCAN+rVV10 was typically 35 to 45% narrower than by G₀W₀ in our tests."], "caution": "Some of these results are doubtful; see the notes after them.", "structure": {"cell": {"a": 13.445, "b": 7.991, "c": 4.643, "beta": 95.78}, "sites": [["S", "2a", 0, 0, 0], ["S", "4i", 0.3319, 0, 0.42], ["F", "4i", 0.0705, 0, 0.2917], ["F", "4i", 0.2533, 0, 0.6493], ["F", "4i", 0.4104, 0, 0.1906], ["F", "8j", 0.0666, 0.1393, 0.876], ["F", "8j", 0.1063, 0.3607, 0.4019], ["F", "8j", 0.23, 0.3607, 0.7584]], "relaxed_in": "r²SCAN+rVV10", "starting_structure": "a measured one from the Crystallography Open Database"}, "values": {"stable_charges": null, "transition_levels": null, "formation_energy_with_fermi_level_at_valence_band_top_eV": null, "formation_energy_with_fermi_level_in_mid_gap_eV": null}, "ground_state": {"method": "r²SCAN+rVV10", "program": "our DFT code", "energy_above_hull_meV_per_atom": 0, "magnetic_order": "none"}, "notes_on_the_results": {"notes": ["Charges from +1 to −1 were calculated, in a supercell of 126 atoms whose images lie 11.6 Å apart. There, at one k-point, VASP relaxed twelve defect structures with PBEsol, and then, with r²SCAN+rVV10, the best at each charge that the defect held. A relaxation stops, often at its first step in the second functional, once it is predicted to gain under 4 meV more in the first or 8 meV in the second, and that gain is counted. One that runs out of steps may have up to 50 meV left. The size correction (after Kumagai and Oba) uses a static permittivity of 2.5.", "The band edges are HSE06's, by our DFT code, 9.2 eV apart. Aligned by the mean electrostatic potential, HSE06's valence-band top lies 1.23 eV below r²SCAN+rVV10's, and its conduction-band bottom 0.72 eV above r²SCAN+rVV10's, whose gap is 7.25 eV with the supercell's settings. Unless it is said below, a deep level stays put while those edges move, so its depth changes by that edge's shift.", "The defect's levels aren't settled, since at a charge of 0 and −1 a run didn't finish or didn't settle.", "The study goes on without counting those runs of the defect, so none of the numbers below is settled. As the Fermi level rises through the gap, the defect's charge goes from +1 to 0, then −1. (+1/0) lies 4.07 eV above the valence-band top and 5.13 eV below the conduction-band bottom. (0/−1) lies 6.58 eV above the valence-band top and 2.61 eV below the conduction-band bottom. A missing state could only deepen the donor level.", "At a charge of +1, it has 2 F at 1.07 to 1.29 Å. At a charge of 0, with one unpaired electron and 38% of the atoms' spin on one S, it has 1 F at 0.95 Å, and one F atom has moved 0.7 Å off its site. At a charge of −1, it has 1 F at 1.00 Å, and 2 F atoms have moved 0.8 to 1.0 Å off their sites.", "Formation energy, not settled: 1.67 eV with the Fermi level in mid-gap (−2.39 eV at the valence-band top and −0.94 eV at the conduction-band bottom), under the conditions of growth that favour the defect most, with a chemical potential, counted from the element at 0 K, of −1.07 eV for H, in equilibrium with elemental S and solid HF from our own calculations. Steam and other gaseous compounds are counted only as solids at 0 K, so in a crystal that hydrogen reduces easily the true energy is higher. Where the energy is below zero, the defect would form until it had moved the Fermi level. From H₂ gas at 1000 K and 1 bar, whatever else that would form, H⁺ costs −2.75 eV with the Fermi level at the valence-band top.", "At a charge of +1 the defect can capture an electron from the conduction-band bottom, which frees 5.13 eV. Its luminescence isn't settled, since its levels aren't, so these numbers are only for information. The atoms then rearrange, by 8.3 amu^½ Å in mass-weighted distance, and give 2.69 eV to phonons, so the emission peaks at 2.44 eV. Of that relaxation, 0.21 eV is the correction for the cell's size, mostly for the ions' polarisation beyond it. The motion and its forces are only those within the cell. An atom moves by 1.5 Å or more, so that distance is too long if a like site lies nearer. By the forces that set off that motion, the phonons' mean energy is 70 meV, and so the Huang–Rhys factor is 38. That makes the band 1.02 eV wide at half its height in the cold, and 1.09 eV at 300 K. The two states' parabolas cross 0.55 eV up, which is the classical barrier to capture without light. Any error in HSE06's gap passes into these energies.", "At a charge of 0 and −1 at least one starting structure didn't settle, or rearranged the whole cell, and is left out.", "The remaining notes are on the crystal's structure and ground state.", "Its volume ends 7% smaller than in the measured structure from which it began. The calculation leaves out thermal and zero-point expansion."]}, "run_times": {"this_property": ["Our DFT code, r²SCAN single point (21 atoms, 36 k-points): 7 s on 4 vCPUs (Intel Xeon).", "Our DFT code, r²SCAN single point (21 atoms, 144 k-points): 12 s on 16 vCPUs (Intel Xeon).", "Our DFT code, r²SCAN single point with band energies, 2 runs (21 atoms): 8 s (105 k-points, bands at 4 k-points) and 10 s (36 k-points, bands at 92 k-points) on 16 vCPUs (Intel Xeon).", "Our DFT code, r²SCAN single point with band energies (21 atoms, 36 k-points, bands at 30 k-points): 13 s on 4 vCPUs (Intel Xeon).", "Our DFT code, HSE06 single point with band energies (21 atoms, 36 k-points, bands at 1 k-point): 2.3 min on 16 vCPUs (Intel Xeon).", "Our DFT code, r²SCAN DFPT Γ-point phonons, permittivity and Born charges with their ground state (21 atoms, 36 k-points): 4.9 min on 16 vCPUs (Intel Xeon).", "pydefect, finite-size charge corrections, 9 runs: 2 to 4 s each on 4 vCPUs (AMD EPYC), summing to 25 s.", "Its runs, timed or not, include those on the perfect crystal, and any on an element, but not those behind its hull of competing phases."]}}